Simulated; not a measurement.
{"formula": "AgCd2GaS4", "space_group": "Pmn2_1", "property": "the gap in a hybrid whose share of exact exchange follows the crystal's screening", "method": {"name": "a dielectric-dependent hybrid, starting from the crystal as relaxed in r²SCAN", "program": "dft", "run_in": "DD-r²SCANH with spin–orbit coupling", "in_general": "DD-r²SCANH is r²SCAN with a share 1/ε∞ of exact exchange at every range. Elements beyond Ni bring spin–orbit coupling, except beside some lanthanides. Zero-point motion, narrowing wide gaps by up to 1 eV, is omitted. Allowing for both, over 39 solids (Riemelmoser et al., 2026, Nat. Commun. 17, 8323) its mean error was 0.1 eV for gaps under 4.5 eV and 0.4 above. HSE06 rivals it only below 2 eV. The DFT code gives the permittivity and the levels, and our own scripts find the band edges among them.", "caveats": ["This hybrid has no fitted number, but its authors chose r²SCAN as its base by agreement with measured band gaps, and this crystal may have been among those compared."]}, "notes": ["The DFT code calculated the crystal as relaxed in r²SCAN, with no atom moved, in the dielectric-dependent hybrid DD-r²SCANH, which here is r²SCAN with 17.5% exact exchange at every range."], "values": {"band_gap_by_DD-r²SCANH_in_eV": 2.67, "excess_of_the_least_direct_gap_over_the_band_gap_by_DD-r²SCANH_in_eV": 0, "electronic_permittivity_by_r²SCAN": 5.71}, "structure": {"cell": {"a": 8.178, "b": 6.926, "c": 6.631}, "sites": [["Ag", "2a", 0, 0.1596, 0], ["Cd", "4b", 0.2472, 0.3239, 0.496], ["Ga", "2a", 0, 0.8228, 0.4998], ["S", "2a", 0, 0.1338, 0.6146], ["S", "2a", 0, 0.8201, 0.1557], ["S", "4b", 0.2324, 0.6749, 0.6125]], "relaxed_in": "r²SCAN", "starting_structure": "a measured one from the Crystallography Open Database"}, "notes_on_the_results": {"notes": ["That share is the inverse of the electronic permittivity, which by perturbation theory in r²SCAN is 5.71, the mean of the principal values 5.63, 5.70 and 5.79.", "Band gap in DD-r²SCANH, with spin–orbit coupling: 2.67 eV, direct, at Γ. Without the coupling the band gap is 2.68 eV. The change that the coupling makes was found on a coarser k-mesh."]}, "run_times": {"this_calculation": ["r²SCAN DFPT permittivity and Born charges with their ground state (16 atoms, 48 k-points, 180-point k-mesh for the density and further k-points of its own for the field's response): 4.9 min on 16 vCPUs (Intel Xeon).", "r²SCAN-based global hybrid single point with band energies, 2 runs (16 atoms, bands at 4 k-points): 85 s (12 k-points) and 3.5 min (36 k-points) on 16 vCPUs.", "r²SCAN+SOC single point with band energies (16 atoms, 3×3×3 k-mesh, with a search for the band edges over many further k-points): 67 s on 16 vCPUs (Intel Xeon).", "r²SCAN-based global hybrid+SOC single point (16 atoms, 12 k-points): 7.0 min on 16 vCPUs (Intel Xeon).", "Together these used 4.8 vCPU-hours."]}}